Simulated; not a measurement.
{"material": "Cu(001) on Pd₂Si(0001) (Fe₂P structure)", "family": "metal films on silicides and a germanide", "design": {"metal": "Cu(001)", "substrate": "Pd2Si(0001)"}, "interface": "Cu(001) on Pd₂Si(0001) (Fe₂P structure)", "metal_structure": "fcc", "model": "A clean film on a clean face, at 0 K. It is strained to a common cell with at least six of its atoms to a layer, and never to a smaller one or a multiple of that, even where the two lattices match, so it usually meets the face at many different sites. The work of adhesion is the work to part them, or twice the metal's surface energy if that is less. The contact angle follows from it by the Young–Dupré equation.", "method": "r²SCAN+rVV10 with PAW at 450 eV, in the DFT code. The learned potential PET-MAD searched for the face's reconstruction and the film's placing, and DFT relaxed the lowest that it found, with the ceramic's lower half held and the film's outer layers rigid. There is no dipole correction. Each material's crystal and surface energy, and an insulator's band edges, were calculated once beforehand, and aren't among this design's timed runs.", "check_against_measurements": {"summary": "No measurement of wetting was found for these crystals, so the values are unchecked. On insulating oxides and halides, the same method's changes were 0.73 J/m² off, against 0.84 for predicting none.", "properties": {}}, "work_of_adhesion_J_per_m2": 2.89, "work_to_part_J_per_m2": 2.89, "work_to_part_before_sides_relax_J_per_m2": 3.18, "work_to_part_by_PET_MAD_J_per_m2": 2.47, "given_back_as_sides_relax_J_per_m2": {"film": 0.14, "ceramic": 0.15}, "contact_angle_degrees": 64, "metal_surface_energy_J_per_m2": 2.02, "ceramic_surface_energy_mean_of_both_faces_J_per_m2": 1.91, "first_layer_above_highest_ceramic_atom_angstrom": 1.78, "first_layer_to_nearest_ceramic_atom": {"Cu–Pd": {"least_angstrom": 2.42, "mean_angstrom": 2.57, "film_atoms": 23, "film_atoms_near_the_least": 21, "near_means_within_angstrom": 0.35}, "Cu–Si": {"least_angstrom": 2.27, "mean_angstrom": 3.0, "film_atoms": 23, "film_atoms_near_the_least": 10, "near_means_within_angstrom": 0.35}}, "in_the_top_angstrom_of_a_cell_of_the_bare_face": "1 Si and 3 Pd", "area_angstrom2": 144.6, "film_principal_strains": [0.0418, -0.0483], "angle_as_laid_between_film_shortest_in_plane_bond_and_face_shortest_repeat_degrees": 10.9, "k_mesh": [2, 2, 1], "crystals": ["Pd₂Si is indexed in P-62m, with a = 6.460 Å, c = 3.479 Å, as DFT relaxed it. It started from the Crystallography Open Database's entry 9017376, which PET-MAD relaxed first."], "structure_relaxed_by_PET_MAD": {"cell_angstrom": [[-6.46, 11.189, 0.0], [-12.92, 0.0, 0.0], [0.0, 0.0, 27.218]], "elements": ["Pd", "Pd", "Pd", "Pd", "Pd", "Pd", "Pd", "Pd", "Pd", "Pd", "Pd", "Pd", "Si", "Si", "Si", "Si", "Si", "Si", "Si", "Si", "Pd", "Pd", "Pd", "Pd", "Pd", "Pd", "Pd", "Pd", "Pd", "Pd", "Pd", "Pd", "Si", "Si", "Si", "Si", "Pd", "Pd", "Pd", "Pd", "Pd", "Pd", "Pd", "Pd", "Pd", "Pd", "Pd", "Pd", "Si", "Si", "Si", "Si", "Si", "Si", "Si", "Si", "Pd", "Pd", "Pd", "Pd", "Pd", "Pd", "Pd", "Pd", "Pd", "Pd", "Pd", "Pd", "Si", "Si", "Si", "Si", "Pd", "Pd", "Pd", "Pd", "Pd", "Pd", "Pd", "Pd", "Pd", "Pd", "Pd", "Pd", "Si", "Si", "Si", "Si", "Si", "Si", "Si", "Si", "Pd", "Pd", "Pd", "Pd", "Pd", "Pd", "Pd", "Pd", "Pd", "Pd", "Pd", "Pd", "Si", "Si", "Si", "Si", "Cu", "Cu", "Cu", "Cu", "Cu", "Cu", "Cu", "Cu", "Cu", "Cu", "Cu", "Cu", "Cu", "Cu", "Cu", "Cu", "Cu", "Cu", "Cu", "Cu", "Cu", "Cu", "Cu", "Cu", "Cu", "Cu", "Cu", "Cu", "Cu", "Cu", "Cu", "Cu", "Cu", "Cu", "Cu", "Cu", "Cu", "Cu", "Cu", "Cu", "Cu", "Cu", "Cu", "Cu", "Cu", "Cu", "Cu", "Cu", "Cu", "Cu", "Cu", "Cu", "Cu", "Cu", "Cu", "Cu", "Cu", "Cu", "Cu", "Cu", "Cu", "Cu", "Cu", "Cu", "Cu", "Cu", "Cu", "Cu", "Cu", "Cu", "Cu", "Cu", "Cu", "Cu", "Cu", "Cu", "Cu", "Cu", "Cu", "Cu", "Cu", "Cu", "Cu", "Cu", "Cu", "Cu", "Cu", "Cu", "Cu", "Cu", "Cu", "Cu"], "positions_angstrom": [[-1.777, 0.001, 5.5], [-8.237, 0.001, 5.5], [-5.007, 5.595, 5.5], [-11.467, 5.595, 5.5], [-5.573, 1.537, 5.502], [-12.033, 1.537, 5.502], [-8.803, 7.131, 5.502], [-15.264, 7.131, 5.502], [-2.344, 4.056, 5.5], [-8.804, 4.056, 5.5], [-5.574, 9.65, 5.5], [-12.034, 9.65, 5.5], [-6.461, 3.729, 5.772], [-12.921, 3.729, 5.772], [-9.691, 9.323, 5.772], [-16.151, 9.323, 5.772], [-3.232, 1.864, 5.774], [-9.692, 1.864, 5.774], [-6.462, 7.459, 5.774], [-12.923, 7.459, 5.774], [-10.407, 11.187, 7.216], [-16.867, 11.187, 7.216], [-7.177, 5.592, 7.216], [-13.637, 5.592, 7.216], [-4.488, 3.417, 7.216], [-10.949, 3.417, 7.216], [-7.719, 9.012, 7.216], [-14.179, 9.012, 7.216], [-1.259, 2.177, 7.217], [-7.719, 2.177, 7.217], [-4.489, 7.771, 7.217], [-10.95, 7.771, 7.217], [-6.461, 11.189, 7.144], [-12.922, 11.189, 7.144], [-3.231, 5.594, 7.144], [-9.691, 5.594, 7.144], [-1.71, 0.0, 8.963], [-8.17, 0.0, 8.963], [-4.94, 5.595, 8.963], [-11.4, 5.595, 8.963], [-5.605, 1.481, 8.963], [-12.066, 1.481, 8.963], [-8.835, 7.075, 8.963], [-15.296, 7.075, 8.963], [-2.375, 4.114, 8.963], [-8.835, 4.114, 8.963], [-5.605, 9.709, 8.963], [-12.066, 9.709, 8.963], [-6.46, 3.73, 8.963], [-12.92, 3.73, 8.963], [-9.69, 9.324, 8.963], [-16.151, 9.324, 8.963], [-3.23, 1.865, 8.963], [-9.69, 1.865, 8.963], [-6.46, 7.46, 8.963], [-12.92, 7.46, 8.963], [-3.88, 0.048, 10.709], [-10.365, 0.014, 10.722], [-7.093, 5.6, 10.721], [-13.626, 5.566, 10.734], [-4.417, 3.408, 10.761], [-11.022, 3.34, 10.705], [-7.78, 8.995, 10.705], [-14.149, 8.967, 10.729], [-1.308, 2.246, 10.825], [-7.755, 2.189, 10.656], [-4.512, 7.779, 10.726], [-10.989, 7.797, 10.713], [-0.041, 0.04, 10.728], [-6.429, -0.016, 10.697], [-3.206, 5.581, 10.771], [-9.721, 5.578, 10.678], [-8.195, 11.142, 12.5], [-14.582, 11.189, 12.435], [-4.886, 5.611, 12.556], [-11.42, 5.524, 12.422], [-5.651, 1.521, 12.376], [-12.074, 1.426, 12.53], [-8.853, 7.021, 12.382], [-15.291, 7.123, 12.49], [-15.281, 4.202, 12.705], [-8.85, 4.088, 12.327], [-18.547, 9.719, 12.404], [-11.976, 9.764, 12.461], [-6.45, 3.789, 12.498], [-12.944, 3.695, 12.831], [-9.671, 9.297, 12.65], [-16.138, 9.338, 12.549], [-3.246, 1.925, 12.628], [-9.674, 1.818, 12.526], [-6.472, 7.417, 12.546], [-12.855, 7.508, 12.48], [-4.066, 0.207, 14.208], [-10.249, -0.095, 14.19], [-7.305, 5.525, 14.16], [-13.482, 5.913, 14.223], [-4.663, 3.387, 14.221], [-10.816, 3.291, 14.149], [-7.725, 8.868, 14.123], [-13.956, 9.025, 14.182], [-1.329, 2.022, 14.199], [-7.686, 2.346, 14.17], [-4.585, 7.886, 14.14], [-10.847, 7.664, 14.179], [-6.312, 11.014, 14.349], [-13.026, 11.345, 14.279], [-3.112, 5.828, 14.473], [-9.754, 5.457, 14.218], [-17.069, 7.037, 16.423], [-19.818, 9.196, 16.409], [-22.44, 8.668, 16.219], [-25.158, 8.016, 16.233], [-27.617, 7.574, 16.181], [-20.366, 11.568, 16.297], [-22.737, 10.998, 16.504], [-25.22, 10.421, 16.259], [-27.835, 10.118, 16.256], [-30.284, 9.537, 16.239], [-22.802, 13.388, 16.167], [-25.378, 12.901, 16.109], [-28.284, 12.516, 16.186], [-30.813, 12.012, 16.252], [-23.309, 15.815, 16.34], [-25.803, 15.364, 16.183], [-28.358, 15.022, 16.085], [-30.893, 14.425, 16.493], [-20.394, 14.014, 16.496], [-19.518, 6.78, 16.241], [-22.004, 6.302, 16.245], [-30.966, 16.822, 16.06], [-33.785, 16.344, 16.404], [-15.708, 6.159, 18.191], [-18.478, 8.108, 18.139], [-21.021, 7.636, 18.097], [-23.573, 7.128, 18.028], [-26.096, 6.653, 18.062], [-18.782, 10.558, 18.143], [-21.31, 10.041, 18.167], [-23.884, 9.513, 18.12], [-26.422, 9.085, 18.078], [-28.893, 8.611, 18.098], [-21.625, 12.495, 18.172], [-24.195, 11.982, 18.122], [-26.69, 11.536, 18.041], [-29.221, 11.046, 18.071], [-21.924, 14.907, 18.164], [-24.425, 14.381, 18.048], [-26.946, 13.94, 17.976], [-29.427, 13.468, 18.127], [-31.984, 12.966, 18.195], [-24.733, 16.826, 18.118], [-27.193, 16.377, 18.052], [-29.69, 15.921, 18.082], [-32.256, 15.466, 18.165], [-17.111, 7.136, 19.938], [-19.92, 9.081, 19.938], [-22.448, 8.595, 19.938], [-24.976, 8.108, 19.938], [-27.504, 7.622, 19.938], [-20.201, 11.514, 19.938], [-22.729, 11.027, 19.938], [-25.257, 10.541, 19.938], [-27.785, 10.054, 19.938], [-30.313, 9.568, 19.938], [-23.01, 13.46, 19.938], [-25.538, 12.973, 19.938], [-28.066, 12.487, 19.938], [-30.594, 12.0, 19.938], [-23.291, 15.892, 19.938], [-25.819, 15.406, 19.938], [-28.347, 14.919, 19.938], [-30.874, 14.433, 19.938], [-20.482, 13.946, 19.938], [-19.639, 6.649, 19.938], [-22.167, 6.162, 19.938], [-31.155, 16.865, 19.938], [-33.683, 16.379, 19.938], [-15.707, 6.162, 21.718], [-18.516, 8.108, 21.718], [-21.044, 7.622, 21.718], [-23.572, 7.135, 21.718], [-26.1, 6.649, 21.718], [-18.797, 10.541, 21.718], [-21.325, 10.054, 21.718], [-23.852, 9.568, 21.718], [-26.38, 9.081, 21.718], [-28.908, 8.595, 21.718], [-21.606, 12.487, 21.718], [-24.133, 12.0, 21.718], [-26.661, 11.514, 21.718], [-29.189, 11.027, 21.718], [-21.886, 14.919, 21.718], [-24.414, 14.433, 21.718], [-26.942, 13.946, 21.718], [-29.47, 13.46, 21.718], [-31.998, 12.973, 21.718], [-24.695, 16.865, 21.718], [-27.223, 16.379, 21.718], [-29.751, 15.892, 21.718], [-32.279, 15.406, 21.718]]}, "structure_relaxed_by_DFT": {"cell_angstrom": [[-6.46, 11.189, 0.0], [-12.92, 0.0, 0.0], [0.0, 0.0, 27.218]], "elements": ["Pd", "Pd", "Pd", "Pd", "Pd", "Pd", "Pd", "Pd", "Pd", "Pd", "Pd", "Pd", "Si", "Si", "Si", "Si", "Si", "Si", "Si", "Si", "Pd", "Pd", "Pd", "Pd", "Pd", "Pd", "Pd", "Pd", "Pd", "Pd", "Pd", "Pd", "Si", "Si", "Si", "Si", "Pd", "Pd", "Pd", "Pd", "Pd", "Pd", "Pd", "Pd", "Pd", "Pd", "Pd", "Pd", "Si", "Si", "Si", "Si", "Si", "Si", "Si", "Si", "Pd", "Pd", "Pd", "Pd", "Pd", "Pd", "Pd", "Pd", "Pd", "Pd", "Pd", "Pd", "Si", "Si", "Si", "Si", "Pd", "Pd", "Pd", "Pd", "Pd", "Pd", "Pd", "Pd", "Pd", "Pd", "Pd", "Pd", "Si", "Si", "Si", "Si", "Si", "Si", "Si", "Si", "Pd", "Pd", "Pd", "Pd", "Pd", "Pd", "Pd", "Pd", "Pd", "Pd", "Pd", "Pd", "Si", "Si", "Si", "Si", "Cu", "Cu", "Cu", "Cu", "Cu", "Cu", "Cu", "Cu", "Cu", "Cu", "Cu", "Cu", "Cu", "Cu", "Cu", "Cu", "Cu", "Cu", "Cu", "Cu", "Cu", "Cu", "Cu", "Cu", "Cu", "Cu", "Cu", "Cu", "Cu", "Cu", "Cu", "Cu", "Cu", "Cu", "Cu", "Cu", "Cu", "Cu", "Cu", "Cu", "Cu", "Cu", "Cu", "Cu", "Cu", "Cu", "Cu", "Cu", "Cu", "Cu", "Cu", "Cu", "Cu", "Cu", "Cu", "Cu", "Cu", "Cu", "Cu", "Cu", "Cu", "Cu", "Cu", "Cu", "Cu", "Cu", "Cu", "Cu", "Cu", "Cu", "Cu", "Cu", "Cu", "Cu", "Cu", "Cu", "Cu", "Cu", "Cu", "Cu", "Cu", "Cu", "Cu", "Cu", "Cu", "Cu", "Cu", "Cu", "Cu", "Cu", "Cu", "Cu"], "positions_angstrom": [[-1.777, 0.001, 5.5], [-8.237, 0.001, 5.5], [-5.007, 5.595, 5.5], [-11.467, 5.595, 5.5], [-5.573, 1.537, 5.502], [-12.033, 1.537, 5.502], [-8.803, 7.131, 5.502], [-15.264, 7.131, 5.502], [-2.344, 4.056, 5.5], [-8.804, 4.056, 5.5], [-5.574, 9.65, 5.5], [-12.034, 9.65, 5.5], [-6.461, 3.729, 5.772], [-12.921, 3.729, 5.772], [-9.691, 9.323, 5.772], [-16.151, 9.323, 5.772], [-3.232, 1.864, 5.774], [-9.692, 1.864, 5.774], [-6.462, 7.459, 5.774], [-12.923, 7.459, 5.774], [-10.407, 11.187, 7.216], [-16.867, 11.187, 7.216], [-7.177, 5.592, 7.216], [-13.637, 5.592, 7.216], [-4.488, 3.417, 7.216], [-10.949, 3.417, 7.216], [-7.719, 9.012, 7.216], [-14.179, 9.012, 7.216], [-1.259, 2.177, 7.217], [-7.719, 2.177, 7.217], [-4.489, 7.771, 7.217], [-10.95, 7.771, 7.217], [-6.461, 11.189, 7.144], [-12.922, 11.189, 7.144], [-3.231, 5.594, 7.144], [-9.691, 5.594, 7.144], [-1.71, 0.0, 8.963], [-8.17, 0.0, 8.963], [-4.94, 5.595, 8.963], [-11.4, 5.595, 8.963], [-5.605, 1.481, 8.963], [-12.066, 1.481, 8.963], [-8.835, 7.075, 8.963], [-15.296, 7.075, 8.963], [-2.375, 4.114, 8.963], [-8.835, 4.114, 8.963], [-5.605, 9.709, 8.963], [-12.066, 9.709, 8.963], [-6.46, 3.73, 8.963], [-12.92, 3.73, 8.963], [-9.69, 9.324, 8.963], [-16.151, 9.324, 8.963], [-3.23, 1.865, 8.963], [-9.69, 1.865, 8.963], [-6.46, 7.46, 8.963], [-12.92, 7.46, 8.963], [-3.884, 0.06, 10.682], [-10.369, 0.021, 10.697], [-7.101, 5.594, 10.687], [-13.623, 5.588, 10.707], [-4.418, 3.409, 10.746], [-11.011, 3.336, 10.691], [-7.769, 8.987, 10.689], [-14.137, 8.974, 10.712], [-1.314, 2.217, 10.798], [-7.739, 2.19, 10.633], [-4.494, 7.788, 10.699], [-11.0, 7.778, 10.695], [-0.048, 0.027, 10.714], [-6.425, -0.01, 10.688], [-3.203, 5.584, 10.752], [-9.724, 5.571, 10.664], [-8.203, 11.119, 12.486], [-14.584, 11.202, 12.417], [-4.896, 5.624, 12.515], [-11.423, 5.511, 12.398], [-5.64, 1.52, 12.356], [-12.083, 1.399, 12.505], [-8.848, 6.997, 12.346], [-15.29, 7.128, 12.457], [-15.27, 4.198, 12.647], [-8.837, 4.079, 12.299], [-18.541, 9.713, 12.373], [-11.964, 9.763, 12.437], [-6.445, 3.783, 12.418], [-12.94, 3.668, 12.716], [-9.667, 9.267, 12.542], [-16.131, 9.345, 12.448], [-3.237, 1.913, 12.547], [-9.684, 1.814, 12.441], [-6.465, 7.42, 12.462], [-12.856, 7.499, 12.424], [-4.053, 0.233, 14.17], [-10.256, -0.122, 14.151], [-7.294, 5.51, 14.117], [-13.488, 5.904, 14.167], [-4.652, 3.412, 14.155], [-10.807, 3.278, 14.069], [-7.716, 8.83, 14.058], [-13.948, 9.022, 14.133], [-1.337, 2.027, 14.138], [-7.66, 2.356, 14.136], [-4.554, 7.891, 14.083], [-10.848, 7.662, 14.12], [-6.306, 10.969, 14.33], [-13.019, 11.347, 14.239], [-3.117, 5.819, 14.414], [-9.749, 5.451, 14.168], [-17.061, 7.047, 16.355], [-19.858, 9.197, 16.34], [-22.469, 8.688, 16.134], [-25.158, 8.023, 16.153], [-27.605, 7.578, 16.113], [-20.377, 11.583, 16.228], [-22.741, 11.008, 16.447], [-25.213, 10.421, 16.188], [-27.864, 10.114, 16.177], [-30.327, 9.54, 16.172], [-22.796, 13.387, 16.082], [-25.344, 12.908, 16.035], [-28.297, 12.512, 16.103], [-30.81, 12.029, 16.185], [-23.32, 15.822, 16.269], [-25.813, 15.352, 16.11], [-28.356, 15.031, 16.002], [-30.907, 14.437, 16.398], [-20.397, 14.031, 16.415], [-19.506, 6.777, 16.17], [-21.993, 6.328, 16.152], [-30.97, 16.839, 15.996], [-33.793, 16.356, 16.34], [-15.711, 6.166, 18.119], [-18.488, 8.111, 18.055], [-21.026, 7.638, 18.017], [-23.568, 7.134, 17.943], [-26.097, 6.66, 17.981], [-18.797, 10.563, 18.06], [-21.324, 10.041, 18.092], [-23.892, 9.519, 18.044], [-26.43, 9.087, 17.99], [-28.903, 8.619, 18.009], [-21.624, 12.506, 18.091], [-24.203, 11.986, 18.046], [-26.699, 11.534, 17.956], [-29.238, 11.052, 17.987], [-21.931, 14.912, 18.082], [-24.427, 14.388, 17.97], [-26.947, 13.936, 17.893], [-29.436, 13.477, 18.034], [-31.998, 12.971, 18.108], [-24.731, 16.828, 18.042], [-27.199, 16.382, 17.958], [-29.694, 15.922, 17.991], [-32.258, 15.473, 18.08], [-17.117, 7.138, 19.845], [-19.926, 9.084, 19.845], [-22.454, 8.598, 19.845], [-24.982, 8.111, 19.845], [-27.51, 7.625, 19.845], [-20.207, 11.517, 19.845], [-22.735, 11.03, 19.845], [-25.263, 10.544, 19.845], [-27.791, 10.057, 19.845], [-30.319, 9.571, 19.845], [-23.016, 13.463, 19.845], [-25.544, 12.976, 19.845], [-28.072, 12.49, 19.845], [-30.6, 12.003, 19.845], [-23.297, 15.895, 19.845], [-25.825, 15.409, 19.845], [-28.353, 14.922, 19.845], [-30.88, 14.436, 19.845], [-20.488, 13.949, 19.845], [-19.645, 6.652, 19.845], [-22.173, 6.165, 19.845], [-31.161, 16.868, 19.845], [-33.689, 16.382, 19.845], [-15.713, 6.165, 21.626], [-18.522, 8.111, 21.626], [-21.05, 7.625, 21.626], [-23.578, 7.138, 21.626], [-26.106, 6.652, 21.626], [-18.803, 10.544, 21.626], [-21.331, 10.057, 21.626], [-23.858, 9.571, 21.626], [-26.386, 9.084, 21.626], [-28.914, 8.598, 21.626], [-21.612, 12.49, 21.626], [-24.139, 12.003, 21.626], [-26.667, 11.517, 21.626], [-29.195, 11.03, 21.626], [-21.892, 14.922, 21.626], [-24.42, 14.436, 21.626], [-26.948, 13.949, 21.626], [-29.476, 13.463, 21.626], [-32.004, 12.976, 21.626], [-24.701, 16.868, 21.626], [-27.229, 16.382, 21.626], [-29.757, 15.895, 21.626], [-32.285, 15.409, 21.626]]}, "notes_on_the_results": {"warnings": ["The ceramic's top, from which the height is taken, is at its highest Si, and 0.24 Å above the bare face's. Of the atoms in its outer 1 Å, 2 of 4 Si have risen by 0.16 to 0.24 Å. The rest have kept their heights within 0.1 Å."]}, "run_times": ["search of a film's placings with PET-MAD (200 atoms): 157 s on 16 vCPUs (AMD EPYC).", "r²SCAN+rVV10 relaxation of a slab, 5 runs (92 to 200 atoms): 67 to 1,365 s each on 16 vCPUs (AMD EPYC)."]}